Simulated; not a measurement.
{"formula": "CdIn2Te4", "space_group": "I-4", "property": "an insulator's gap by self-consistent GW, with excitons in the screening", "method": {"name": "QSGW with the vertex, starting from the crystal as relaxed in r²SCAN+rVV10", "program": "VASP 6.6.1; our DFT code", "as_run": ["QSGW with the vertex, by VASP on top of our DFT code's G₀W₀, on the structure that r²SCAN+rVV10 relaxed in our DFT code, without spin–orbit coupling or phonons. Starting from HSE06, the levels and orbitals are iterated in both G and the screening, first plainly and then with the attraction between electrons and holes in the screening."], "by_quantity": ["band gap, least direct gap: QSGW with the vertex"], "in_general": "Quasiparticle self-consistent GW, with a vertex that adds the attraction between electrons and holes to its screening, and so removes most of plain QSGW's excess. A like method missed measured gaps by 0.3 eV on average over 101 crystals (Großmann and colleagues, 2025). Spin–orbit coupling and phonons, which both narrow gaps, are left out. Our DFT code calculates the first step and VASP the further cycles. Our own scripts extrapolate the first step in plane waves and k-points, add the cycles' change, corrected for their coarse mesh, and interpolate onto denser bands.", "caveats": ["The vertex's step is from 8 k-points, with 31 filled bands and 40 empty ones. The numerical error is about ±0.13 eV, its largest part from the vertex's bands and cycles."]}, "notes": ["QSGW with the vertex, by VASP on top of our DFT code's G₀W₀, on the structure that r²SCAN+rVV10 relaxed in our DFT code, without spin–orbit coupling or phonons. Starting from HSE06, the levels and orbitals are iterated in both G and the screening, first plainly and then with the attraction between electrons and holes in the screening.", "The attraction between electrons and holes makes the electrons screen more strongly, and that is what narrows the gap."], "structure": {"cell": {"a": 6.292, "c": 12.475}, "sites": [["Cd", "2a", 0, 0, 0], ["In", "2b", 0, 0, 0.5], ["In", "2c", 0, 0.5, 0.25], ["Te", "8g", 0.2236, 0.2721, 0.6376]], "relaxed_in": "r²SCAN+rVV10", "starting_structure": "a measured one from the Crystallography Open Database"}, "values": {"band_gap_by_QSGW_with_the_vertex_in_eV": 1.94, "least_direct_gap_by_QSGW_with_the_vertex_in_eV": 1.94}, "notes_on_the_results": {"notes": ["Band gap by QSGW with the vertex: 1.94 eV, direct, at Γ.", "Between the two edge states HSE06 gives a gap of 1.67 eV, one step of GW from it gives 1.99, QSGW gives 2.11 and QSGW with the vertex gives 1.94.", "Spin–orbit coupling narrows r²SCAN's gap by 0.27 eV, which isn't included."], "on_the_method": {"uncertainty_of_the_calculation": {"band gap": "0.13 eV"}}}, "run_times": {"this_calculation": ["Our DFT code, G₀W₀@HSE06 quasiparticle energies with their ground state (7 atoms, 32 k-points, 616 bands, 100 eV screening cutoff): 59 s on 16 vCPUs (AMD EPYC).", "Our DFT code, G₀W₀@HSE06 quasiparticle energies with their ground state (7 atoms, 4×4×4 k-mesh, 616 bands, 100 eV screening cutoff): 86 s on 60 vCPUs (AMD EPYC).", "Our DFT code, G₀W₀@r²SCAN quasiparticle energies with their ground state, 3 runs (7 atoms, 4 k-points): from 13 s (616 bands, 100 eV screening cutoff) to 39 s (1,251 bands, 165 eV screening cutoff) on 4 vCPUs (Intel Xeon), summing to 74 s.", "Our DFT code, G₀W₀@r²SCAN quasiparticle energies with their ground state (7 atoms, 4 k-points, 2,413 bands, 260 eV screening cutoff): 40 s on 16 vCPUs (AMD EPYC).", "Our DFT code, r²SCAN+rVV10 single point with band energies, 2 runs (7 atoms, 36 k-points): 5 s (bands at 2 k-points) and 10 s (bands at 9 k-points) on 4 vCPUs.", "Our DFT code, r²SCAN single point, 2 runs (7 atoms): 8 s (36 k-points) and 15 s (144 k-points) on 4 vCPUs (Intel Xeon).", "Our DFT code, r²SCAN single point with band energies, 2 runs (7 atoms, 36 k-points): 8 s (bands at 3 k-points) and 20 s (bands at 49 k-points) on 4 vCPUs (Intel Xeon).", "Our DFT code, r²SCAN+SOC single point with band energies (7 atoms, 36 k-points, with a search for the band edges over many further k-points): 12 s on 16 vCPUs (AMD EPYC)."]}}